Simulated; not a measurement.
{"formula": "HfTiRh2", "space_group": "P4/mmm", "property": "orbital make-up of the electronic states", "method": {"name": "r²SCAN, with Löwdin's projections of the states", "program": "our DFT code", "known_error": "In our tests on 61 crystals, our DFT code and VASP agreed within 0.05 eV on a centre and 1 point on a share nine times in ten, but another choice of orbitals often changes a share by 10 to 60% of itself, and typically moves a centre by 0.1 eV, or by 0.3 for an early metal's d and 0.7 for a metal's p."}, "notes": ["Our DFT code projects the states on free atoms' orbitals, made orthogonal by Löwdin's method, and our own script averages over energy, so counts and shares are approximate.", "The values leave out spin–orbit coupling."], "caution": "The crystal's structure or ground state is in some doubt; see the notes after the results.", "values": {"filled_shells": null, "shares_at_the_fermi_level_percent": null}, "structure": {"cell": {"a": 4.307, "c": 3.447}, "sites": [["Hf", "1a", 0, 0, 0], ["Ti", "1c", 0.5, 0.5, 0], ["Rh", "2e", 0, 0.5, 0.5]], "relaxed_in": "r²SCAN", "starting_structure": "a calculated one from the Alexandria database"}, "ground_state": {"method": "r²SCAN", "program": "our DFT code", "energy_above_hull_meV_per_atom": 82, "magnetic_order": "ferromagnetic", "kind_of_order_is_decided_in_this_method": false}, "notes_on_the_results": {"notes": ["A run for this analysis departs from the ground state's: a moment differs by 0.25 μB. So one of the two isn't converged, or they are in different states. For that reason its figures, which follow, don't count as the crystal's values. Filled states per atom, of the shells that this analysis covers, with their centre, and in brackets their mean energies around the 10% and the 90% mark: Hf 5d, 2.9 electrons at −3.32 eV (−5.11 to −0.65); Ti 3d, 2.7 electrons at −2.44 eV (−4.75 to −0.18); Rh 4d, 8.3 electrons at −3.44 eV (−4.88 to −1.85). Energies are from the Fermi level, and states are counted down to −12 eV, or −17 for Hf 5d and Ti 3d. A shell may have gaps between its marks, and a little weight in a distant band can pull either one far out.", "A run for this analysis departs from the ground state's: a moment differs by 0.25 μB. So one of the two isn't converged, or they are in different states. For that reason its figures, which follow, don't count as the crystal's values. States at the Fermi level, per eV and per atom of each element: Hf 5d 0.856, Ti 3d 2.044 and Rh 4d 0.642. So the states there are 19% Hf 5d, 44% Ti 3d, 28% Rh 4d and 9% in other orbitals. All the states, of both spins, per eV and atom: 1.149 at the Fermi level. Below it they average 0.800 over 0.3 eV and 0.494 over 1.5 eV, and above it 1.364 and 1.272. Within 1.5 eV of the Fermi level, and averaged over about 0.1 eV, that density is highest (1.70) at +0.50 eV. It is lowest (0.35) at −1.35 eV.", "The remaining notes are on the crystal's structure and ground state.", "The magnetic order is undecided, since the lowest states are too close to rank with confidence. DFT often gives a metal weak moments that the real one lacks, so this one's may not be real."]}, "run_times": {"this_property": ["Our DFT code, r²SCAN single point with density of states (4 atoms, 640 k-points, 4,275-point k-mesh for the density of states, spin-polarised): 76 s on 4 vCPUs (Intel Xeon).", "Our DFT code, r²SCAN single point with density of states, 2 runs (4 atoms, 2,704 k-points, 4,275-point k-mesh for the density of states, spin-polarised): 65 to 70 s each on 16 vCPUs (AMD EPYC).", "Together these used 41 vCPU-minutes."]}}